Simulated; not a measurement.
{"formula": "Y4PtPTe2", "space_group": "P2/m", "property": "electric field gradients and quadrupole couplings", "method": {"name": "r²SCAN+rVV10", "program": "dft", "known_error": "In our tests on 74 crystals, 83 quadrupole couplings of various elements lay typically 10% from the measured ones, and within 25% four times in five, though small ones can be far off."}, "notes": ["The gradients are for atoms at rest. Vzz is the tensor's principal value of largest size. A site's number counts its element's sites in the structure's order.", "Spin–orbit coupling is left out, which can move the gradients at and beside Pt and Te. In our tests it moved some heavy elements' by next to nothing, and Bi's in Bi₂Se₃ by over half."], "caution": "Some of these results are doubtful; see the notes after them.", "structure": {"cell": {"a": 7.298, "b": 4.123, "c": 7.416, "beta": 109.01}, "sites": [["Y", "2m", 0.2651, 0, 0.7848], ["Y", "2n", 0.2343, 0.5, 0.2093], ["Pt", "1a", 0, 0, 0], ["P", "1e", 0.5, 0.5, 0], ["Te", "1f", 0, 0.5, 0.5], ["Te", "1g", 0.5, 0, 0.5]], "relaxed_in": "r²SCAN+rVV10", "starting_structure": "a calculated one from the Alexandria database"}, "values": {"sites": {"Y1": {"Vzz_1e21_V_per_m2": -0.93, "asymmetry": 0.1}, "Y2": {"Vzz_1e21_V_per_m2": 1.38, "asymmetry": 0.17}, "Pt": {"Vzz_1e21_V_per_m2": null}, "P": {"Vzz_1e21_V_per_m2": 0.48, "asymmetry": 0.6, "Vzz_axis": "at 61° to its shortest bond (to Y)"}, "Te1": {"Vzz_1e21_V_per_m2": 3.14, "asymmetry": 0.53}, "Te2": {"Vzz_1e21_V_per_m2": 5.33, "asymmetry": 0.65}}}, "ground_state": {"method": "r²SCAN+rVV10", "program": "dft", "energy_above_hull_meV_per_atom": 74, "magnetic_order": "none"}, "notes_on_the_results": {"notes": ["In 10²¹ V/m², Vzz comes out as −25.5 (asymmetry 0.41) at Pt. That isn't given as a value, since it's what is left of large parts that cancel, on which our codes have disagreed.", "By Löwdin's projections, P's p orbital along the axis of Vzz holds 1.39 electrons, and the two across it 1.37 each on average. These counts move charge from anions to cations, so they compare only between sites with like neighbours, and to about 0.03 electron. In our tests an imbalance of under 0.2 electron followed the gradient poorly.", "At Y1, Y2, Te1 and Te2, a coarser mesh of k-points may change the gradient by up to a quarter, or by 0.04 × 10²¹ V/m² where it is small."]}, "run_times": {"this_property": ["r²SCAN+rVV10 single point with electric field gradients, 2 runs (8 atoms): 19 s (936 k-points) and 33 s (1,936 k-points) on 16 vCPUs (AMD EPYC).", "r²SCAN+rVV10 single point (8 atoms, 420 k-points): 16 s on 16 vCPUs (AMD EPYC).", "Together these used 18 vCPU-minutes."]}}